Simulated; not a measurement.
{"formula": "Zr2AuZn", "space_group": "Amm2", "property": "electric field gradients and quadrupole couplings", "method": {"name": "r²SCAN", "program": "dft", "known_error": "These runs use's own PAW data, which differ from the ground state's."}, "notes": ["The gradients are for atoms at rest. Vzz is the tensor's principal value of largest size. A coupling is the size of eQVzz/h, for the isotope's tabulated quadrupole moment Q (Stone, IAEA, INDC(NDS)-0833, 2021). A site's number counts its element's sites in the structure's order.", "Spin–orbit coupling is left out, which can move the gradients at and beside Au. In our tests it moved some heavy elements' by next to nothing, and Bi's in Bi₂Se₃ by over half."], "caution": "Some of these results are doubtful; see the notes after them.", "values": {"sites": {"Zr1": {"Vzz_1e21_V_per_m2": -6.89, "asymmetry": 0.29, "isotope": "91Zr", "quadrupole_coupling_size_MHz": 29.3, "highest_NQR_line_MHz": 8.65}, "Zr2": {"Vzz_1e21_V_per_m2": -1.86, "asymmetry": 0.37, "isotope": "91Zr", "quadrupole_coupling_size_MHz": 7.93, "highest_NQR_line_MHz": 2.32}, "Au": {"Vzz_1e21_V_per_m2": 35.0, "asymmetry": 0.18, "Vzz_axis": "along b", "isotope": "197Au", "quadrupole_coupling_size_MHz": 463, "highest_NQR_line_MHz": 233}, "Zn": {"Vzz_1e21_V_per_m2": 6.66, "asymmetry": 0.05, "isotope": "67Zn", "quadrupole_coupling_size_MHz": 19.7, "highest_NQR_line_MHz": 5.9}}}, "structure": {"cell": {"a": 4.234, "b": 3.396, "c": 10.873}, "sites": [["Zr", "2a", 0, 0, 0], ["Zr", "2b", 0.5, 0, 0.3181], ["Au", "2a", 0, 0, 0.726], ["Zn", "2b", 0.5, 0, 0.5787]], "relaxed_in": "r²SCAN", "starting_structure": "a calculated one from the Alexandria database"}, "ground_state": {"method": "r²SCAN", "program": "dft", "energy_above_hull_meV_per_atom": 43, "magnetic_order": "none"}, "notes_on_the_results": {"notes": ["By Löwdin's projections in the DFT code, Au's d orbitals hold 9.52 electrons, and dxy + dx²−y² − (dxz + dyz)/2 − dz² is −0.04, with z along the axis of Vzz. These counts move charge from anions to cations, so they compare only between sites with like neighbours, and to about 0.03 electron. A positive imbalance makes Vzz more positive, but uneven p orbitals, which aren't counted, often outweigh it.", "The gradient at Au is less sure than the known error says. Those of linear gold(I) were 11 to 38% too small, and those of square-planar gold(III) up to 1.9 mm/s off, most of all where the measured one is near zero.", "At Zr1, Zr2 and Zn, a coarser mesh of k-points may change the gradient by up to a quarter, or by 0.04 × 10²¹ V/m² where it is small."]}, "run_times": {"this_property": ["r²SCAN single point with electric field gradients (4 atoms, 13,068 k-points): 94 s on 16 vCPUs (Intel Xeon).", "r²SCAN single point with electric field gradients on a coarser k-mesh as a check (4 atoms, 4,992 k-points): 55 s on 4 vCPUs (Intel Xeon).", "r²SCAN single point (4 atoms, 3,000 k-points): 91 s on 4 vCPUs (Intel Xeon).", "Together these used 35 vCPU-minutes."]}}